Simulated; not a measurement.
{"formula": "BaSr2RuO5", "space_group": "Immm", "property": "Mössbauer parameters", "of": {"nucleus": "99Ru"}, "method": {"name": "r²SCAN", "program": "dft", "known_error": "In our tests its isomer shifts missed 11 measured ones by 0.06 mm/s on average, of a range of 1.9."}, "notes": ["The parameters are for atoms at rest. Velocities are for the γ ray of 89.4 keV. The coupling is eQVzz, for the excited level's tabulated quadrupole moment Q of +231 mb (Stone, IAEA, INDC(NDS)-0833, 2021).", "The hyperfine field rests on the calculated magnetic order, leaves out its orbital and dipolar parts, which can be as large, and isn't given as a value. In our tests on two oxides, with parallel spins, it was 0.9 and 2.9 times the measured one.", "The isomer shift is against Ru metal, from the density at the nucleus by a straight line that is fitted to the measured shifts of 11 sites. Four of those are complex ions, which we calculated in salts of our own choice. We haven't compared this nucleus's calculated couplings with measured ones.", "The gradients are those of the magnetic state, whose order, uneven filling of the orbitals or slight distortion can give a site a gradient or an asymmetry that the structure's symmetry forbids.", "The gradient at Ru depends on how its open d shell is filled, which spin–orbit coupling, left out here, can change. In our tests on four salts of Fe with nearly degenerate d orbitals, the splittings were mostly 1.6 to 3 times too large.", "The remaining notes are on the crystal's structure and ground state.", "Without a U, r²SCAN can turn an insulating oxide or halide with moments into a metal.", "r²SCAN can give a metal moments that are too large, or that the real one lacks, and can choose the wrong order."], "caution": "The crystal's structure or ground state is in some doubt; see the notes after the results.", "structure": {"cell": {"a": 3.916, "b": 5.961, "c": 11.73}, "sites": [["Ba", "2a", 0, 0, 0], ["Sr", "4j", 0.5, 0, 0.2885], ["Ru", "2c", 0.5, 0.5, 0], ["O", "2d", 0.5, 0, 0.5], ["O", "8l", 0, 0.2353, 0.3739]], "relaxed_in": "r²SCAN", "starting_structure": "a calculated one from the Alexandria database"}, "values": {"sites": {"Ru": {"isomer_shift_mm_per_s": -0.28, "quadrupole_coupling_mm_per_s": -0.77, "Vzz_1e21_V_per_m2": -9.89, "asymmetry": 0.39, "Vzz_axis": "along a (towards a neighbouring O)", "contact_hyperfine_field_T": null}}}, "ground_state": {"method": "r²SCAN", "program": "dft", "energy_above_hull_meV_per_atom": 0, "magnetic_order": "antiferromagnetic"}, "notes_on_the_results": {"notes": ["At Ru the calculation gives a contact hyperfine field of size 32.7 T.", "By Löwdin's projections, Ru's d orbitals hold 6.25 electrons, and dxy + dx²−y² − (dxz + dyz)/2 − dz² is −0.26, with z along the axis of Vzz. These counts move charge from anions to cations, so they compare only between sites with like neighbours, and to about 0.03 electron. A positive imbalance makes Vzz more positive, but uneven p orbitals, which aren't counted, often outweigh it.", "The remaining notes are on the crystal's structure and ground state.", "The ground state leaves out spin–orbit coupling, which is strong on Ru, and can change or remove the moments, and with them the order and any gap."]}, "run_times": {"this_property": ["r²SCAN single point with electric field gradients, 2 runs (18 atoms, spin-polarised): 60 s (400 k-points) and 2.2 min (800 k-points) on 16 vCPUs (AMD EPYC).", "r²SCAN single point (18 atoms, 400 k-points, spin-polarised): 67 s on 16 vCPUs (AMD EPYC).", "Together these used 69 vCPU-minutes."]}}